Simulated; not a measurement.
{"material": "amorphous Ba₀.₆Al₀.₄O₁.₂ on 4H-SiC", "family": "amorphous insulators on GaN and silicon carbide", "design": {"channel": "4H-SiC", "host": "Ba", "guest": "Al", "share": 0.4, "nitrogen": 0}, "what": "one cell of amorphous Ba₀.₆Al₀.₄O₁.₂", "formula": "Al18Ba27O54", "method": "Quenched from the melt with the learned potential PET-MAD, which also gave the vibrations, and relaxed with its cell in r²SCAN (our DFT code). The gap with vibrations is from one snapshot, so its difference from the gap at rest is noisy. A gap is at Γ. It passes over one filled level for every 20 anions, and up to as many empty ones that are spread over fewer than ten atoms. Our DFT code is version 0.2.0, and VASP is version 6.6.1, in our patched build r10. PET-MAD gives forces in two ways, as the gradient of its energy and by a quicker direct prediction, which needn't agree with it. This cell was quenched with the gradient, and the glasses in the method's own check against measurements with the direct forces. The optical permittivity is from r²SCAN in VASP.", "check_against_measurements": {"summary": "Barriers for holes were compared with 18 photoemission values from three groups, mostly of simple oxides on GaN. A change of insulator within one group's values was 0.63 eV off, against 1.03 eV for predicting no change, but among the metal oxides alone it was hardly better than predicting no change. Barriers for electrons failed the same check (1.6 eV off, no better than no change), and oxynitrides, the interface's own dipole and the other properties are unchecked.", "properties": {"barrier for holes": {"bar": "missed, with an error in a change of 0.63 eV, where 0.5 was allowed and predicting no change gives 1.03", "least_change_taken_as_resolved": "0.65 eV"}}, "failed": {"barrier for electrons": "an error in a change of 1.63 eV, against a bar of 0.50 and 1.60 for predicting no change"}}, "known_limit": "Against 12 measured cases on GaN and SiC, ten of this method's conduction edges were within about 0.8 eV, as often high as low. MgO's was about 3 eV too low, and that of an oxide of Al and Ti 1.5 eV too high. So a change in the barrier for electrons between insulators was no better than predicting none.", "caveats": ["By our own rule, a cell is partly crystallised if its cations' strongest Bragg peak is over half a perfect crystal's. Glassy ones have 0.15 to 0.4 of it, and some lie between.", "The hybrid's gaps of these glasses can miss those of real films by about 2 eV either way. Silica's is 9.9 eV against a measured 8.9 (Afanas'ev and Stesmans, 2000), and MgO's barriers on GaN are 2.3 eV for holes and 0.1 for electrons, against a measured 1.2 and 2.8 (Supardan and colleagues, 2019)."], "quench_ps": 13.8, "partly_crystallised": false, "density_g_cm3": 4.672, "optical_permittivity_zz": 3.183, "gap_ev": {"r2scan": 3.762, "hse06": 4.681, "dielectric_dependent_pbe0": 5.965, "dielectric_dependent_pbe0_with_vibrations": 5.929}, "cations": {"Al": {"anions_around": 4.0, "median_bond_angstrom": 1.764}, "Ba": {"anions_around": 5.741, "median_bond_angstrom": 2.734}}, "largest_force_left_ev_angstrom": 0.042, "structure_from_learned_potential": {"lattice_angstrom": [[12.152, 0.0, 0.0], [0.0, 12.152, 0.0], [0.0, 0.0, 12.152]], "sites_fractional": [["O", 0.5622, 0.1917, 0.0007], ["Ba", 0.1432, 0.7993, 0.8123], ["O", 0.2023, 0.6396, 0.2471], ["O", 0.6893, 0.3763, 0.5677], ["Ba", 0.3175, 0.7961, 0.0501], ["Ba", 0.8586, 0.8512, 0.2771], ["O", 0.4256, 0.9781, 0.5537], ["Ba", 0.5333, 0.1179, 0.1923], ["O", 0.6388, 0.8349, 0.3811], ["O", 0.7424, 0.228, 0.3952], ["Al", 0.8278, 0.181, 0.2857], ["O", 0.1284, 0.4982, 0.7261], ["Ba", 0.3214, 0.3014, 0.3832], ["O", 0.9014, 0.4363, 0.7292], ["O", 0.0568, 0.9905, 0.0404], ["Al", 0.8142, 0.3636, 0.0697], ["Al", 0.0369, 0.853, 0.0785], ["Al", 0.0194, 0.0902, 0.4385], ["O", 0.2641, 0.4274, 0.2141], ["Al", 0.326, 0.5584, 0.2546], ["O", 0.9606, 0.667, 0.7656], ["O", 0.9013, 0.4662, 0.3577], ["Ba", 0.5036, 0.5488, 0.9847], ["Al", 0.2876, 0.3183, 0.1128], ["O", 0.0968, 0.7423, 0.0063], ["O", 0.5295, 0.3213, 0.4061], ["Ba", 0.8296, 0.0365, 0.0131], ["O", 0.7608, 0.8051, 0.5845], ["O", 0.0804, 0.9766, 0.7094], ["Ba", 0.7486, 0.5977, 0.6894], ["Ba", 0.7433, 0.0111, 0.4778], ["O", 0.6086, 0.9597, 0.6979], ["Al", 0.2634, 0.5681, 0.7512], ["O", 0.3404, 0.2081, 0.1915], ["O", 0.5745, 0.6765, 0.5624], ["O", 0.8414, 0.9794, 0.6923], ["Ba", 0.0346, 0.3636, 0.2311], ["O", 0.7854, 0.2743, 0.9576], ["O", 0.9764, 0.1341, 0.5735], ["Ba", 0.2381, 0.0886, 0.6131], ["Ba", 0.4488, 0.7933, 0.7039], ["Al", 0.9062, 0.5939, 0.4205], ["Al", 0.6406, 0.7924, 0.9355], ["O", 0.9449, 0.1467, 0.8147], ["O", 0.1926, 0.2641, 0.7516], ["O", 0.4993, 0.7752, 0.9061], ["Ba", 0.4924, 0.4886, 0.5477], ["O", 0.269, 0.6813, 0.6641], ["Al", 0.9612, 0.0609, 0.7007], ["Ba", 0.1596, 0.0921, 0.902], ["O", 0.412, 0.9321, 0.2], ["O", 0.7748, 0.057, 0.2373], ["O", 0.2893, 0.933, 0.8947], ["Ba", 0.1701, 0.5378, 0.0351], ["O", 0.1544, 0.2833, 0.0608], ["O", 0.6755, 0.6807, 0.0205], ["O", 0.9626, 0.185, 0.3423], ["Ba", 0.6962, 0.443, 0.3004], ["Al", 0.9911, 0.5459, 0.6982], ["O", 0.2871, 0.608, 0.8844], ["O", 0.8945, 0.8333, 0.079], ["O", 0.7683, 0.6417, 0.4228], ["Al", 0.1996, 0.3766, 0.6659], ["O", 0.0918, 0.8496, 0.213], ["O", 0.9273, 0.4505, 0.0508], ["Ba", 0.1885, 0.5862, 0.4896], ["O", 0.9957, 0.6916, 0.3618], ["Al", 0.7343, 0.8849, 0.7065], ["Ba", 0.8772, 0.6565, 0.9709], ["O", 0.1908, 0.7929, 0.4251], ["Ba", 0.9272, 0.3378, 0.5246], ["O", 0.3657, 0.5322, 0.391], ["O", 0.6066, 0.1527, 0.5689], ["Ba", 0.1914, 0.0477, 0.2149], ["Ba", 0.0096, 0.3268, 0.8805], ["O", 0.6005, 0.377, 0.8545], ["Al", 0.5167, 0.0567, 0.6337], ["O", 0.9624, 0.5746, 0.5563], ["Ba", 0.402, 0.2995, 0.8356], ["O", 0.8349, 0.2878, 0.1894], ["O", 0.4226, 0.6267, 0.1703], ["O", 0.4361, 0.1211, 0.7326], ["O", 0.6728, 0.4066, 0.0832], ["O", 0.7217, 0.7881, 0.8136], ["Ba", 0.0005, 0.8214, 0.5631], ["Al", 0.6399, 0.3089, 0.976], ["Ba", 0.4877, 0.0099, 0.9072], ["Al", 0.6357, 0.2678, 0.4861], ["O", 0.1667, 0.3641, 0.5286], ["Al", 0.1224, 0.7462, 0.3069], ["Ba", 0.7398, 0.2559, 0.7433], ["O", 0.1629, 0.0973, 0.4168], ["O", 0.3575, 0.3913, 0.0124], ["O", 0.6503, 0.9165, 0.0112], ["Ba", 0.3911, 0.8499, 0.399], ["Al", 0.6772, 0.7403, 0.4821], ["O", 0.3283, 0.4507, 0.6892], ["Ba", 0.5801, 0.7902, 0.1806], ["O", 0.9508, 0.9637, 0.4252]]}, "structure_after_r2scan": {"lattice_angstrom": [[11.847, -0.363, -0.006], [-0.363, 11.985, 0.344], [-0.006, 0.344, 12.682]], "sites_fractional": [["O", 0.5679, 0.2037, 0.9744], ["Ba", 0.1732, 0.8149, 0.8293], ["O", 0.186, 0.6258, 0.2374], ["O", 0.6755, 0.324, 0.5685], ["Ba", 0.3076, 0.828, 0.0981], ["Ba", 0.8705, 0.8455, 0.2983], ["O", 0.3968, 0.959, 0.6075], ["Ba", 0.5282, 0.1441, 0.1731], ["O", 0.6307, 0.8246, 0.4011], ["O", 0.7485, 0.2176, 0.392], ["Al", 0.8357, 0.1783, 0.2885], ["O", 0.1199, 0.4845, 0.7169], ["Ba", 0.3197, 0.2961, 0.3685], ["O", 0.8845, 0.4231, 0.7218], ["O", 0.0318, 0.9961, 0.0486], ["Al", 0.8233, 0.3668, 0.0742], ["Al", 0.0225, 0.853, 0.0855], ["Al", 0.0315, 0.0944, 0.4472], ["O", 0.2669, 0.428, 0.1966], ["Al", 0.32, 0.5604, 0.2465], ["O", 0.9559, 0.6515, 0.7654], ["O", 0.9024, 0.4662, 0.3684], ["Ba", 0.4717, 0.5624, 0.9836], ["Al", 0.2737, 0.3151, 0.1072], ["O", 0.0808, 0.7552, 0.0068], ["O", 0.5384, 0.3191, 0.3814], ["Ba", 0.8222, 0.044, 0.0296], ["O", 0.7621, 0.7894, 0.5902], ["O", 0.0908, 0.9899, 0.7287], ["Ba", 0.7247, 0.5716, 0.7265], ["Ba", 0.7466, 0.9984, 0.4784], ["O", 0.6225, 0.9551, 0.6757], ["Al", 0.2459, 0.5751, 0.751], ["O", 0.3274, 0.2033, 0.1857], ["O", 0.5837, 0.6362, 0.5699], ["O", 0.8581, 0.9636, 0.6829], ["Ba", 0.0384, 0.3883, 0.24], ["O", 0.7968, 0.2878, 0.9614], ["O", 0.9937, 0.1368, 0.5749], ["Ba", 0.241, 0.1085, 0.6178], ["Ba", 0.4581, 0.7692, 0.6854], ["Al", 0.9122, 0.5935, 0.4276], ["Al", 0.6299, 0.7932, 0.9243], ["O", 0.9303, 0.1521, 0.801], ["O", 0.2037, 0.2637, 0.7605], ["O", 0.4889, 0.7808, 0.8812], ["Ba", 0.4827, 0.4577, 0.5359], ["O", 0.2443, 0.6938, 0.666], ["Al", 0.9682, 0.0644, 0.7024], ["Ba", 0.1516, 0.104, 0.9138], ["O", 0.4533, 0.9431, 0.1998], ["O", 0.7878, 0.0504, 0.2412], ["O", 0.2876, 0.9611, 0.9356], ["Ba", 0.1515, 0.5522, 0.0365], ["O", 0.1305, 0.2731, 0.0794], ["O", 0.6554, 0.6818, 0.0143], ["O", 0.9742, 0.1853, 0.3446], ["Ba", 0.6995, 0.4435, 0.2888], ["Al", 0.9818, 0.5378, 0.6929], ["O", 0.2632, 0.6106, 0.8791], ["O", 0.8778, 0.8184, 0.1052], ["O", 0.7764, 0.6463, 0.4173], ["Al", 0.2135, 0.3787, 0.6727], ["O", 0.0995, 0.8495, 0.2073], ["O", 0.9355, 0.4663, 0.0554], ["Ba", 0.2028, 0.5928, 0.4913], ["O", 0.0122, 0.6946, 0.3732], ["Al", 0.7402, 0.8726, 0.7008], ["Ba", 0.8641, 0.6649, 0.9693], ["O", 0.24, 0.7838, 0.3865], ["Ba", 0.9036, 0.3295, 0.5315], ["O", 0.3629, 0.5244, 0.3755], ["O", 0.563, 0.1087, 0.5042], ["Ba", 0.1389, 0.0788, 0.2153], ["Ba", 0.0026, 0.3327, 0.8754], ["O", 0.6179, 0.4112, 0.8525], ["Al", 0.5172, 0.0467, 0.628], ["O", 0.9684, 0.5718, 0.5565], ["Ba", 0.4161, 0.3039, 0.8335], ["O", 0.8396, 0.2902, 0.1931], ["O", 0.4116, 0.642, 0.1592], ["O", 0.4959, 0.1465, 0.7198], ["O", 0.6792, 0.4057, 0.0819], ["O", 0.7191, 0.7811, 0.8122], ["Ba", 0.9961, 0.8143, 0.5916], ["Al", 0.6508, 0.3294, 0.9666], ["Ba", 0.4888, 0.0093, 0.8919], ["Al", 0.6257, 0.2418, 0.4654], ["O", 0.2179, 0.3586, 0.54], ["Al", 0.1346, 0.7423, 0.2997], ["Ba", 0.72, 0.2323, 0.7531], ["O", 0.1781, 0.1079, 0.4224], ["O", 0.3461, 0.3729, 0.9979], ["O", 0.6508, 0.918, 0.9908], ["Ba", 0.4106, 0.9064, 0.4021], ["Al", 0.6804, 0.7211, 0.4906], ["O", 0.3346, 0.4734, 0.7024], ["Ba", 0.6005, 0.7974, 0.1787], ["O", 0.9658, 0.9607, 0.4375]]}, "run_times": ["r²SCAN and HSE06 on the channel's crystal in our DFT code (8 atoms): 8 s on 16 vCPUs (Intel Xeon).", "melt and quench of the insulator on the channel with PET-MAD, 10 runs (279 atoms): 486 to 1,387 s each on 16 vCPUs (AMD EPYC, Intel Xeon).", "r²SCAN relaxation of the stack in our DFT code, 10 runs (375 atoms): 350 to 1,085 s each on 16 vCPUs (Intel Xeon).", "melt, quench and vibrations of the glass with PET-MAD, on its energy's gradient, 6 runs (99 atoms): 3,302 to 3,413 s each on 4 vCPUs (AMD EPYC).", "r²SCAN relaxation of the glass in our DFT code, 6 runs (99 atoms): 122 to 548 s each on 16 vCPUs (AMD EPYC).", "levels of the glass in our DFT code, once with HSE06 and twice with dielectric-dependent PBE0, 6 runs (99 atoms): 200 to 406 s each on 16 vCPUs (AMD EPYC)."]}